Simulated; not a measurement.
{"series": "A free film of monoclinic (P2₁/c) HfO2 with (111) faces, 5 layers of cations thick, bare", "what_changes": "the strain", "about": "These values are gathered from the members' own records, and the series may have further members that aren't given here. A pair of members is compared in the methods that have both. The methods disagree on it if two put it in opposite orders, each by more than any stated margin, and it's otherwise too close to tell if one is within that margin. Signs are counted likewise. A percentage is null where the mean size is within the margin. Agreement between methods doesn't show that they're right.", "quantities": [{"quantity": "the mean surface energy of its two faces, in J/m²", "methods_and_checks": ["Single points, in VASP unless another code is named, on r²SCAN+rVV10 structures that the learned potential PET-MAD searched, at 0 K with static nuclei. One-shot HSE06 is HSE06's energy and levels on r²SCAN+rVV10's orbitals, without self-consistency. r²SCAN+rVV10's bare surface energies, as means over Wulff shapes, against 17 measured on oxides, nearly all by calorimetry on powders: 28% off on average (our mark is 25%), and 7 are too large in size; the changes between them are 79% off (mark 50%), and 37 of 49 go the right way. This missed our marks. The measurements disagree too: monoclinic ZrO2 has 3.45 J/m² by its heat of solution (Radha et al., 2009), and 1.93 by that of adsorbing water (Drazin and Castro, 2015). r²SCAN+rVV10's shifts of the outer atoms, against 18 from diffraction on TiO2, Al2O3, MgO and ZnO: 64% off on average (our mark is 40%), and 12 are too large in size; 16 of 18 have the right sign. This missed our marks. A search with twice the effort, from another seed, found a lower form, by over 0.02 J/m², in 0 of 40 bare films that keep their phase. The largest gain was 0.00 J/m², or 0% of their mean surface energy. The records give the forms so found, but a film with no such start may have missed as much."], "members": [{"member": "at -3% biaxial strain", "r²SCAN+rVV10": 1.641, "r²SCAN": 1.371, "PBEsol": 1.308, "LDA": 1.577, "one-shot HSE06": 1.214}, {"member": "at -1.5% biaxial strain", "r²SCAN+rVV10": 1.677, "r²SCAN": 1.423, "PBEsol": 1.341, "LDA": 1.592, "one-shot HSE06": 1.281}, {"member": "at its crystal's own lattice", "r²SCAN+rVV10": 1.73, "r²SCAN": 1.487, "PBEsol": 1.401, "LDA": 1.644, "one-shot HSE06": 1.351}, {"member": "at +1.5% biaxial strain", "r²SCAN+rVV10": 1.78, "r²SCAN": 1.546, "PBEsol": 1.457, "LDA": 1.695, "one-shot HSE06": 1.415}, {"member": "at +3% biaxial strain", "r²SCAN+rVV10": 1.819, "r²SCAN": 1.59, "PBEsol": 1.497, "LDA": 1.73, "one-shot HSE06": 1.457}, {"member": "with its lattice free", "r²SCAN+rVV10": 1.667, "r²SCAN": 1.437, "PBEsol": 1.345, "LDA": 1.542, "one-shot HSE06": 1.29}], "agreement": {"margin": 0.02, "all methods": {"on_each_member's_sign": {"agree": 6, "disagree": 0}, "on_each_pair's_order": {"agree": 12, "disagree": 1, "too_close_to_tell": 2}}, "r²SCAN against r²SCAN+rVV10": {"on_each_member's_sign": {"agree": 6, "disagree": 0}, "on_each_pair's_order": {"agree": 14, "disagree": 0, "too_close_to_tell": 1}, "mean_difference": -0.243, "mean_absolute_difference_as_percent_of_the_mean_size": 14.2, "mean_absolute_difference_in_changes_between_members_as_percent_of_their_mean_size": 22.3}, "PBEsol against r²SCAN+rVV10": {"on_each_member's_sign": {"agree": 6, "disagree": 0}, "on_each_pair's_order": {"agree": 14, "disagree": 0, "too_close_to_tell": 1}, "mean_difference": -0.327, "mean_absolute_difference_as_percent_of_the_mean_size": 19.1, "mean_absolute_difference_in_changes_between_members_as_percent_of_their_mean_size": 8.5}, "LDA against r²SCAN+rVV10": {"on_each_member's_sign": {"agree": 6, "disagree": 0}, "on_each_pair's_order": {"agree": 12, "disagree": 1, "too_close_to_tell": 2}, "mean_difference": -0.089, "mean_absolute_difference_as_percent_of_the_mean_size": 5.2, "mean_absolute_difference_in_changes_between_members_as_percent_of_their_mean_size": 24.8}, "one-shot HSE06 against r²SCAN+rVV10": {"on_each_member's_sign": {"agree": 6, "disagree": 0}, "on_each_pair's_order": {"agree": 14, "disagree": 0, "too_close_to_tell": 1}, "mean_difference": -0.384, "mean_absolute_difference_as_percent_of_the_mean_size": 22.4, "mean_absolute_difference_in_changes_between_members_as_percent_of_their_mean_size": 32.8}}}, {"quantity": "the film's energy over the compound's usual crystal, in meV per cation", "methods_and_checks": ["Single points, in VASP unless another code is named, on r²SCAN+rVV10 structures that the learned potential PET-MAD searched, at 0 K with static nuclei. One-shot HSE06 is HSE06's energy and levels on r²SCAN+rVV10's orbitals, without self-consistency. r²SCAN+rVV10's bare surface energies, as means over Wulff shapes, against 17 measured on oxides, nearly all by calorimetry on powders: 28% off on average (our mark is 25%), and 7 are too large in size; the changes between them are 79% off (mark 50%), and 37 of 49 go the right way. This missed our marks. The measurements disagree too: monoclinic ZrO2 has 3.45 J/m² by its heat of solution (Radha et al., 2009), and 1.93 by that of adsorbing water (Drazin and Castro, 2015). r²SCAN+rVV10's shifts of the outer atoms, against 18 from diffraction on TiO2, Al2O3, MgO and ZnO: 64% off on average (our mark is 40%), and 12 are too large in size; 16 of 18 have the right sign. This missed our marks. A search with twice the effort, from another seed, found a lower form, by over 0.02 J/m², in 0 of 40 bare films that keep their phase. The largest gain was 0.00 J/m², or 0% of their mean surface energy. The records give the forms so found, but a film with no such start may have missed as much."], "members": [{"member": "at -3% biaxial strain", "r²SCAN+rVV10": 540.2, "r²SCAN": 478.4, "PBEsol": 448.0, "LDA": 491.0, "one-shot HSE06": 430.8}, {"member": "at -1.5% biaxial strain", "r²SCAN+rVV10": 511.1, "r²SCAN": 443.7, "PBEsol": 414.5, "LDA": 471.1, "one-shot HSE06": 400.5}, {"member": "at its crystal's own lattice", "r²SCAN+rVV10": 524.6, "r²SCAN": 451.0, "PBEsol": 425.0, "LDA": 498.6, "one-shot HSE06": 409.7}, {"member": "at +1.5% biaxial strain", "r²SCAN+rVV10": 572.8, "r²SCAN": 492.8, "PBEsol": 468.5, "LDA": 560.1, "one-shot HSE06": 453.1}, {"member": "at +3% biaxial strain", "r²SCAN+rVV10": 649.2, "r²SCAN": 562.5, "PBEsol": 537.5, "LDA": 646.5, "one-shot HSE06": 521.9}, {"member": "with its lattice free", "r²SCAN+rVV10": 505.5, "r²SCAN": 435.7, "PBEsol": 408.0, "LDA": 467.7, "one-shot HSE06": 391.4}], "agreement": {"margin": 3.0, "all methods": {"on_each_member's_sign": {"agree": 6, "disagree": 0}, "on_each_pair's_order": {"agree": 14, "disagree": 1}}, "r²SCAN against r²SCAN+rVV10": {"on_each_member's_sign": {"agree": 6, "disagree": 0}, "on_each_pair's_order": {"agree": 15, "disagree": 0}, "mean_difference": -73.2, "mean_absolute_difference_as_percent_of_the_mean_size": 13.3, "mean_absolute_difference_in_changes_between_members_as_percent_of_their_mean_size": 18.1}, "PBEsol against r²SCAN+rVV10": {"on_each_member's_sign": {"agree": 6, "disagree": 0}, "on_each_pair's_order": {"agree": 15, "disagree": 0}, "mean_difference": -100.0, "mean_absolute_difference_as_percent_of_the_mean_size": 18.2, "mean_absolute_difference_in_changes_between_members_as_percent_of_their_mean_size": 13.3}, "LDA against r²SCAN+rVV10": {"on_each_member's_sign": {"agree": 6, "disagree": 0}, "on_each_pair's_order": {"agree": 14, "disagree": 1}, "mean_difference": -28.1, "mean_absolute_difference_as_percent_of_the_mean_size": 5.1, "mean_absolute_difference_in_changes_between_members_as_percent_of_their_mean_size": 35.5}, "one-shot HSE06 against r²SCAN+rVV10": {"on_each_member's_sign": {"agree": 6, "disagree": 0}, "on_each_pair's_order": {"agree": 15, "disagree": 0}, "mean_difference": -116.0, "mean_absolute_difference_as_percent_of_the_mean_size": 21.1, "mean_absolute_difference_in_changes_between_members_as_percent_of_their_mean_size": 12.8}}}, {"quantity": "the film's gap, in eV", "methods_and_checks": ["Single points, in VASP unless another code is named, on r²SCAN+rVV10 structures that the learned potential PET-MAD searched, at 0 K with static nuclei. One-shot HSE06 is HSE06's energy and levels on r²SCAN+rVV10's orbitals, without self-consistency. The crystals' ionisation energies in HSE06, one-shot or self-consistent, against 9 from photoemission on oxides and GaN: 7% off on average (our mark is 10%), and 3 are too large in size; the changes between them are 71% off (mark 50%), and 24 of 27 go the right way. This missed our marks. A search with twice the effort, from another seed, found a lower form, by over 0.02 J/m², in 0 of 40 bare films that keep their phase. The largest gain was 0.00 J/m², or 0% of their mean surface energy. The records give the forms so found, but a film with no such start may have missed as much. One-shot gaps are wider than self-consistent ones by 10% in TiO2, 32% in CeO2, and within 5% of them in our other compounds that had both."], "members": [{"member": "at -3% biaxial strain", "r²SCAN+rVV10": 4.93, "one-shot HSE06": 6.15}, {"member": "at -1.5% biaxial strain", "r²SCAN+rVV10": 4.58, "one-shot HSE06": 5.79}, {"member": "at its crystal's own lattice", "r²SCAN+rVV10": 4.54, "one-shot HSE06": 5.76}, {"member": "at +1.5% biaxial strain", "r²SCAN+rVV10": 4.52, "one-shot HSE06": 5.74}, {"member": "at +3% biaxial strain", "r²SCAN+rVV10": 4.52, "one-shot HSE06": 5.75}, {"member": "with its lattice free", "r²SCAN+rVV10": 4.59, "one-shot HSE06": 5.8}], "agreement": {"margin": 0.05, "one-shot HSE06 against r²SCAN+rVV10": {"on_each_member's_sign": {"agree": 6, "disagree": 0}, "on_each_pair's_order": {"agree": 6, "disagree": 0, "too_close_to_tell": 9}, "mean_difference": 1.22, "mean_absolute_difference_as_percent_of_the_mean_size": 26.4, "mean_absolute_difference_in_changes_between_members_as_percent_of_their_mean_size": 5.7}}}, {"quantity": "the crystal's ionisation energy through the film's faces, as their mean, in eV", "methods_and_checks": ["Single points, in VASP unless another code is named, on r²SCAN+rVV10 structures that the learned potential PET-MAD searched, at 0 K with static nuclei. One-shot HSE06 is HSE06's energy and levels on r²SCAN+rVV10's orbitals, without self-consistency. The crystals' ionisation energies in HSE06, one-shot or self-consistent, against 9 from photoemission on oxides and GaN: 7% off on average (our mark is 10%), and 3 are too large in size; the changes between them are 71% off (mark 50%), and 24 of 27 go the right way. This missed our marks. A search with twice the effort, from another seed, found a lower form, by over 0.02 J/m², in 0 of 40 bare films that keep their phase. The largest gain was 0.00 J/m², or 0% of their mean surface energy. The records give the forms so found, but a film with no such start may have missed as much. One-shot gaps are wider than self-consistent ones by 10% in TiO2, 32% in CeO2, and within 5% of them in our other compounds that had both."], "members": [{"member": "at -3% biaxial strain", "r²SCAN+rVV10": 7.63, "one-shot HSE06": 8.37}, {"member": "at -1.5% biaxial strain", "r²SCAN+rVV10": 7.54, "one-shot HSE06": 8.28}, {"member": "at its crystal's own lattice", "r²SCAN+rVV10": 7.36, "one-shot HSE06": 8.1}, {"member": "at +1.5% biaxial strain", "r²SCAN+rVV10": 7.23, "one-shot HSE06": 7.96}, {"member": "at +3% biaxial strain", "r²SCAN+rVV10": 7.15, "one-shot HSE06": 7.88}, {"member": "with its lattice free", "r²SCAN+rVV10": 7.34, "one-shot HSE06": 8.08}], "agreement": {"margin": 0.05, "one-shot HSE06 against r²SCAN+rVV10": {"on_each_member's_sign": {"agree": 6, "disagree": 0}, "on_each_pair's_order": {"agree": 14, "disagree": 0, "too_close_to_tell": 1}, "mean_difference": 0.737, "mean_absolute_difference_as_percent_of_the_mean_size": 10.0, "mean_absolute_difference_in_changes_between_members_as_percent_of_their_mean_size": 2.4}}}, {"quantity": "the mean surface stress, in N/m", "methods_and_checks": ["Single points, in VASP unless another code is named, on r²SCAN+rVV10 structures that the learned potential PET-MAD searched, at 0 K with static nuclei. One-shot HSE06 is HSE06's energy and levels on r²SCAN+rVV10's orbitals, without self-consistency. It hasn't been checked against measurements. A search with twice the effort, from another seed, found a lower form, by over 0.02 J/m², in 0 of 40 bare films that keep their phase. The largest gain was 0.00 J/m², or 0% of their mean surface energy. The records give the forms so found, but a film with no such start may have missed as much."], "members": [{"member": "at -3% biaxial strain", "r²SCAN+rVV10": 4.33}, {"member": "at -1.5% biaxial strain", "r²SCAN+rVV10": 3.44}, {"member": "at its crystal's own lattice", "r²SCAN+rVV10": 3.48}, {"member": "at +1.5% biaxial strain", "r²SCAN+rVV10": 3.41}, {"member": "at +3% biaxial strain", "r²SCAN+rVV10": 2.75}]}]}